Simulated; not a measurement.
{"formula": "Na3Y2PuS6", "space_group": "C2/m", "property": "magnetic ground state among collinear orders", "method": {"name": "r²SCAN", "program": "dft", "known_error": "On compounds of Ce, Yb and the actinides in our tests, it told rightly whether a magnet has a net moment or is an antiferromagnet in 29 of 41, and gave moments to 30 of 43 that have no magnetic order."}, "notes": ["The moments are spins alone, and a site's is that within a sphere whose radius is about 0.4 of its atom's shortest bond.", "The values with spin–orbit coupling rest on a further run, with no atom moved and the spins started along c. All the others leave it out. A small change in an actinide's spin doesn't show that the coupling matters little.", "A partly filled 5f shell has several states in r²SCAN, and a calculation can end in one that is up to 0.1 eV per atom above the lowest, with another gap and another ranking of the magnetic orders.", "The moments on plutonium are the spins alone, without the orbital moment, which opposes the spin and is usually as large or larger. The real moments on plutonium, and their order, may be quite different, or they may vanish. With five 5f electrons plutonium's real moment is about 1 μB at most, and with six it is zero, so a larger spin here doesn't mean a larger real moment.", "r²SCAN puts the filled 5f levels of plutonium too high and the empty ones too low, so the real gap may be much wider than r²SCAN's.", "With spin–orbit coupling a gap in r²SCAN is usually too narrow, so it needn't be nearer the real one than the gap without."], "caution": "Some of these results are doubtful; see the notes after them.", "structure": {"cell": {"a": 6.968, "b": 12.029, "c": 7.002, "beta": 109.35}, "sites": [["Na", "2a", 0, 0, 0], ["Na", "4g", 0, 0.3334, 0], ["Y", "4h", 0, 0.1666, 0.5], ["Pu", "2d", 0, 0.5, 0.5], ["S", "4i", 0.2375, 0, 0.7301], ["S", "8j", 0.2458, 0.3309, 0.729]], "relaxed_in": "r²SCAN", "starting_structure": "a calculated one from the Alexandria database"}, "values": {"magnetic_order": "ferromagnetic", "kind_of_order_is_decided_in_this_method": false, "net_moment_μB_per_formula_unit": 5.0, "magnetisation_T": 0.21, "site_moments_μB": {"Pu": 4.72}, "with_spin_orbit": {"sizes_of_spin_moments_μB": {"Pu": 4.55}, "net_spin_moment_μB_per_formula_unit": 4.86}, "without_it_on_the_same_k_points": {"sizes_of_spin_moments_μB": {"Pu": 4.72}, "net_spin_moment_μB_per_formula_unit": 5.0}, "list_of_orders": [{"order": "spins opposed in half of the Pu–Pu pairs at 6.95 Å and all at 7.00 Å", "energy_meV_per_magnetic_atom": -1.1}, {"order": "spins opposed in all of the Pu–Pu pairs at 6.95 Å and none at 7.00 Å", "energy_meV_per_magnetic_atom": -0.8}, {"order": "parallel spins", "energy_meV_per_magnetic_atom": 0}, {"order": "spins opposed in none of the Pu–Pu pairs at 6.95 Å and all at 7.00 Å", "energy_meV_per_magnetic_atom": 0.2}]}, "ground_state": {"method": "r²SCAN", "program": "dft", "energy_above_hull_meV_per_atom": 1}, "notes_on_the_results": {"notes": ["By their coarse meshes of k-points, the list's energies can be several meV off.", "The magnetic order is undecided, since the lowest states are too close to rank with confidence. One of them has opposed spins and no net moment, and the values are for another.", "No state is clearly lower than this one, of those found from six collinear starts. The list's distances and energies, per Pu, are from rougher runs with fewer k-points, on the structure relaxed from parallel spins. With the full k-points, and relaxed only where that promised a gain, the best other state lies 0.3 meV per Pu lower. That is so slight that parallel spins are shown by convention. In the rougher runs, an opposed order at +1.6 meV per Pu has a gap in r²SCAN that is 0.06 eV wider than parallel spins'. The list leaves out further states, from +1.6 up."]}}